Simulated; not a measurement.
{"formula": "BaAs", "space_group": "C2/m", "property": "band gap", "method": {"name": "HSE06, without phonons or spin–orbit coupling, but for the values that name the coupling", "program": "dft", "known_error": "In our tests on 27 semiconductors to which it gave under 1 eV, HSE06 missed the measured gap by 0.2 eV on average."}, "notes": ["HSE06's band edges were sought on its k-mesh, at points where the ground state's bands lie at or near their edges, and where its own levels pointed to a narrower gap. So a place that symmetry doesn't fix is usually taken from those bands, and is only rough.", "The change that spin–orbit coupling makes to the gap is from HSE06 made self-consistent with it.", "Coordinates of k are in the reciprocal axes of the conventional cell."], "values": {"band_gap_eV": 0.44, "gap_type": "indirect", "valence_top_at": "zone-boundary point k = (1, 0, 0)", "conduction_bottom_at": "near k = (0.86, 0, −0.06)", "least_direct_gap_eV": 0.47, "least_direct_gap_at": "zone-boundary point k = (1, 0, 0)", "band_gap_with_spin_orbit_eV": 0.43, "least_direct_gap_with_spin_orbit_eV": 0.47}, "structure": {"cell": {"a": 11.557, "b": 4.567, "c": 5.058, "beta": 99.04}, "sites": [["Ba", "4i", 0.1262, 0, 0.2301], ["As", "4i", 0.4115, 0, 0.3236]], "relaxed_in": "r²SCAN+rVV10", "starting_structure": "a calculated one from the Alexandria database"}, "ground_state": {"method": "r²SCAN+rVV10", "program": "dft", "energy_above_hull_meV_per_atom": 38, "band_gap_eV": 0.17, "magnetic_order": "none"}, "notes_on_the_results": {"notes": ["At their nearest, the two edges' k-points lie 0.12 Å⁻¹ apart.", "The remaining notes are on the crystal's structure and ground state.", "Another structure of this formula, one built by analogy with a form of SrAs, in space group P-62m, lies 37 meV per atom below the crystal."]}, "run_times": {"this_property": ["HSE06 single point with band energies, 4 runs (4 atoms, 120 k-points): from 10 s (bands at 7 k-points) to 12 s (bands at 6 k-points) on 16 vCPUs, summing to 46 s.", "r²SCAN+SOC single point with band energies (4 atoms, 100 k-points, with a search for the band edges over many further k-points): 8 s on 16 vCPUs (Intel Xeon).", "HSE06+SOC single point with band energies, 4 runs (4 atoms, 120 k-points): from 58 s (bands at 2 k-points) to 3.9 min (bands at 5 k-points) on 16 vCPUs, summing to 7.7 min.", "r²SCAN single point, 2 runs (4 atoms): 7 s (72 k-points) and 15 s (320 k-points) on 4 vCPUs (Intel Xeon).", "r²SCAN single point with band energies, 3 runs (4 atoms, 192 k-points): from 12 s (bands at 22 k-points) to 20 s (bands at 259 k-points) on 4 vCPUs (Intel Xeon), summing to 50 s.", "Together these used 2.4 vCPU-hours."]}}